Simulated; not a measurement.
{"formula": "MoO3", "space_group": "Pnma", "property": "the electronic and static permittivities, Born charges and optical vibrations at Γ", "method": {"name": "the dielectric response, starting from the crystal as relaxed in PBE+U (U = 4.38 eV on Mo)", "program": "our DFT code", "run_in": "PBE+U", "as_run": ["Our DFT code calculated the response to a field and the vibrations at Γ by perturbation theory in PBE+U, for the relaxed crystal."], "by_quantity": ["birefringence: PBE+U, of the electrons alone, at long wavelengths; in size", "refractive index: PBE+U, of the electrons alone, at long wavelengths"], "in_general": "Perturbation theory gives the electronic permittivity and, except in most magnets, the Born charges. Where it can't take the ground state's functional, another stands in. Harmonic vibrations give the ions' part. Against measurements, r²SCAN's electronic permittivity was typically 5% off (HSE06's 2%), at worst 31% high or 66% low, and the top frequency 3%. Across 120 crystals, r²SCAN's static permittivity was typically 4% off below 20, and 21% above. Our DFT code gives the electrons' response and force constants. A repeat uses VASP. Our own scripts take slopes where runs give only forces or Berry phases, impose symmetry and sum rules, find the modes, and apply Gonze and Lee's formulas."}, "notes": ["Our DFT code calculated the response to a field and the vibrations at Γ by perturbation theory in PBE+U, for the relaxed crystal."], "caution": "Some of these results are doubtful; see the notes after them.", "structure": {"cell": {"a": 16.737, "b": 3.692, "c": 3.928}, "sites": [["Mo", "4c", 0.0901, 0.25, 0.0707], ["O", "4c", 0.0769, 0.25, 0.5156], ["O", "4c", 0.1899, 0.25, 0.0297], ["O", "4c", 0.443, 0.25, 0.4983]], "relaxed_in": "PBE+U (U = 4.38 eV on Mo)", "starting_structure": "a measured one from the Crystallography Open Database"}, "values": {"electronic_permittivity": 4.44, "static_permittivity": 14.2, "refractive_index": 2.106, "birefringence": 0.499, "lowest_optical_vibration_at_Γ_in_cm⁻¹": 15, "highest_vibration_at_Γ_without_the_longitudinal_shift_in_cm⁻¹": 1025, "highest_vibration_at_Γ_with_the_longitudinal_shift_in_cm⁻¹": 1025}, "notes_on_the_results": {"notes": ["Electronic permittivity ε∞, with the ions held: 3.21 along a, 5.25 along b and 4.84 along c, with a mean of 4.44. Well below the gap and above the vibrations, the mean gives a refractive index of 2.106, and the birefringence is 0.499. Light that passes straight through the layers has indices of 2.200 and 2.291, which differ by 0.091.", "Born charges in e, as means over directions: Mo +6.03 (principal values +3.51, +6.84 and +7.73), O1 −2.23 (principal values −5.00, −1.22 and −0.48), O2 −1.00 (principal values −1.89, −0.57 and −0.53), O3 −2.80 (principal values −5.99, −1.43 and −0.98).", "Static permittivity, with the ions free and the cell held: 4.24 along a, 28.2 along b and 10.3 along c, with a mean of 14.2. For a field straight across the layers it is 4.24. Of the 9.78 that the ions add to the mean, 4.08 comes from the vibration at 252 cm⁻¹ (kinetic energy 70% O and 30% Mo), 1.84 from that at 517 cm⁻¹ (97% O) and 1.71 from that at 177 cm⁻¹ (100% O). The polar vibrations' mean frequency, weighted by what each adds and taken over inverse squares, is 267 cm⁻¹. That leaves out those under 177 cm⁻¹, which together add under 0.01.", "Optical vibrations at Γ, without the longitudinal shift, run from 15 to 1025 cm⁻¹, and number 45. The lowest one's kinetic energy is 67% Mo and 33% O, and the highest one's 85% O and 15% Mo. With the field that a long polar wave brings, the highest frequency in any direction is 1025 cm⁻¹.", "The lowest frequency is too near zero to tell whether the crystal would distort, since for such a vibration a real one under 20 cm⁻¹ can't be told from an imaginary one."], "on_the_method": {"caveats": ["The lowest frequency is too near zero to tell whether the crystal would distort, since for such a vibration a real one under 20 cm⁻¹ can't be told from an imaginary one."]}}, "run_times": {"this_calculation": ["Our DFT code, PBE+U DFPT Γ-point phonons, permittivity and Born charges with their ground state (16 atoms, 64 k-points, 128-point k-mesh for the field's response in a reduced basis): 98 s on 16 vCPUs (AMD EPYC)."]}}